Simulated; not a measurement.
{"formula": "UPd2Ge2", "space_group": "I4/mmm", "property": "surface energy and work function", "of": {"face": "(1 0 1)", "terminations": ["U, with Pd at 0.97 Å beneath it as cut", "Pd, with Ge at 0.53 Å beneath it as cut"]}, "method": {"name": "r²SCAN on a slab", "program": "dft", "known_error": "In our r²SCAN tests on four faces of Fe and Ni, work functions were 0.25 to 1.0 eV too low, and Fe's mean surface energy matched measurement; other magnets' are untested."}, "notes": ["The slab was started in the crystal's magnetic order, and no other was tried at the face.", "Its f electrons can settle in other orbitals than the crystal's, which isn't checked directly. In our tests that moved a metal's surface energy by about 0.1 J/m², and made an oxide's far too high.", "The surface stress is rough: in our test on one face of a metal, it went from 0.8 to 1.9 N/m with the mesh and the thickness.", "The moments are sizes, for each element's outermost atoms, however deep those lie. Each is within a sphere whose radius is about 0.4 of its atom's shortest bond, so a change in that bond at the face changes the value by that alone.", "The cut breaks 17.0 U–Ge (3.21 to 3.22 Å), 17.0 U–Pd (3.33 to 3.38 Å), 8.5 Pd–Ge (2.53 Å) and 8.5 Pd–Pd (2.97 Å) bonds per nm², for the two new faces together.", "The slab's two sides differ, so its energy and stress are their means, and any pair of numbers is in the order of the terminations.", "The slab is bare and stoichiometric. A learned potential (PET-OMat) chose its cut and starting positions, from which r²SCAN relaxed it, with its middle held. A reconstruction may have been missed, and no other thickness was tried.", "The values leave out spin–orbit coupling.", "The remaining notes are on the crystal's structure and ground state.", "A partly filled 5f shell has several states in r²SCAN, and a calculation can end in one that is up to 0.1 eV per atom above the lowest, with another gap and another ranking of the magnetic orders. In our tests, r²SCAN's volumes for metals with moments on uranium ran from 4% too small to 7% too large.", "DFT can miss strong correlation in the 5f bands of uranium, so the real states at the Fermi level may be quite different.", "r²SCAN can give a metal moments that are too large, or that the real one lacks, and can choose the wrong order."], "caution": "The crystal's structure or ground state is in some doubt; see the notes after the results.", "values": {"mean_surface_energy_J_per_m2": 1.36, "work_function_eV": [2.66, 4.73], "mean_tensile_surface_stress_averaged_over_directions_N_per_m": 0.8, "outer_atoms_move_out_from_slab_middle_A": [{"U": -0.34}, {"Pd": -0.38}], "moment_within_spheres_of_topmost_atoms_μB": [{"U": 2.65}, {"U": 2.41}], "their_moment_within_spheres_in_the_crystal_μB": [{"U": 2.56}, {"U": 2.56}]}, "structure": {"cell": {"a": 4.209, "c": 10.454}, "sites": [["U", "2a", 0, 0, 0], ["Pd", "4d", 0, 0.5, 0.25], ["Ge", "4e", 0, 0, 0.3831]], "relaxed_in": "r²SCAN", "starting_structure": "a calculated one from the Materials Project", "slab": {"atoms": 20, "thickness_A": 15.7, "surface_cell": {"a": 4.17, "b": 6.02, "gamma": 110.3}}}, "ground_state": {"method": "r²SCAN", "program": "dft", "energy_above_hull_meV_per_atom": 0, "magnetic_order": "antiferromagnetic"}, "notes_on_the_results": {"notes": ["Another cut of this face gives 1.35 J/m².", "The remaining notes are on the crystal's structure and ground state.", "The ground state's moments on uranium are the spins alone, without the orbital moments that spin–orbit coupling brings. The real moments on uranium, and their order, may be quite different, and in many such metals they vanish.", "In its magnetic order, a distortion strains the crystal by up to 0.8% and shifts atoms by up to 0.02 Å, which is averaged out in the structure that is given."]}, "run_times": {"this_property": ["The learned potential PET-OMat, first guess at the structure, which DFT may not use (10 atoms): 10 s on 4 vCPUs (AMD EPYC).", "The learned potential PET-OMat, screening and relaxations of candidate slabs, 3 runs (at most 96 atoms): from 45 s (1 face) to 3.9 min (12 faces) on 16 vCPUs (AMD EPYC), summing to 5.6 min.", "r²SCAN relaxation in a fixed cell, with its SCF unconverged, 2 runs (20 atoms, spin-polarised, cell with vacuum): 16 min (81 k-points) and 23 min (45 k-points, 5 steps) on 16 vCPUs (AMD EPYC).", "r²SCAN relaxation in a fixed cell, with its SCF unconverged (40 atoms, 36 k-points, spin-polarised, cell with vacuum): 65 s on one H100 GPU.", "r²SCAN relaxation in a fixed cell (20 atoms, 45 k-points, spin-polarised, cell with vacuum, 6 steps): 10 min on one H100 GPU.", "r²SCAN relaxation in a fixed cell, 3 runs (spin-polarised, cell with vacuum): from 8.7 min (20 atoms, 45 k-points, 3 steps) to 2.2 h (40 atoms, 27 k-points, 8 steps) on 16 vCPUs (AMD EPYC), summing to 4.1 h.", "r²SCAN relaxation in a fixed cell (40 atoms, 36 k-points, spin-polarised, cell with vacuum, 6 steps): 1.8 h on 32 vCPUs (AMD EPYC).", "r²SCAN single point, 5 runs (spin-polarised): from 62 s (10 atoms, 1,183 k-points) to 8.2 min (40 atoms, 65 k-points, cell with vacuum) on one H100 GPU, summing to 23 min.", "r²SCAN single point, 2 runs (spin-polarised, cell with vacuum): 19 min (20 atoms, 91 k-points) and 2.1 h (40 atoms, 52 k-points) on 32 vCPUs.", "r²SCAN single point, 3 runs (spin-polarised): from 2.3 min (10 atoms, 1,183 k-points) to 11 min (20 atoms, 676 k-points) on 16 vCPUs (AMD EPYC), summing to 18 min.", "r²SCAN single point, with its SCF unconverged, 2 runs (40 atoms, spin-polarised, cell with vacuum): 19 min (65 k-points) and 3.1 h (52 k-points) on 16 vCPUs (AMD EPYC).", "Together these used 268 vCPU-hours and 35 min of an H100.", "These runs were for 5 cuts of its faces together."]}}